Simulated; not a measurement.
{"formula": "Ba2TmCu3O6", "space_group": "P4/mmm", "property": "surface energy and band edges", "of": {"face": "(1 0 3)", "termination": "O, with O at 0.28 Å and O at 0.84 Å beneath it as cut"}, "method": {"name": "r²SCAN on a slab", "program": "our DFT code", "known_error": "Magnets with a gap are untested, and on ten faces of other crystals ionisation energies were on average 0.8 eV too low in r²SCAN and 0.4 eV off in HSE06, and up to 1.7 and 1.1 too low."}, "notes": ["The slab was started in the crystal's magnetic order, and no other was tried at the face.", "The band edges given are the crystal's own.", "The surface stress is rough: in our test on one face of a metal, it went from 0.8 to 1.9 N/m with the mesh and the thickness.", "The moments are sizes, for each element's outermost atoms, however deep those lie. Each is within a sphere whose radius is about 0.4 of its atom's shortest bond, so a change in that bond at the face changes the value by that alone.", "The cut breaks 15.8 Ba–O (2.76 to 2.94 Å), 3.2 Cu–O (1.92 Å) and 3.2 Tm–O (2.37 Å) bonds per nm², besides 3.2 Cu–O (2.58 Å) contacts, for the two new faces together.", "The slab's atoms weren't shaken in DFT, so any distortion that orders the orbitals at the face may have been missed. In our tests with a U on six faces whose ions have a choice of orbitals, shaking lowered two surface energies, by 12 and 23%.", "The band edges leave out the 4f levels of Tm, which may really lie in the gap and set the ionisation energy or the affinity.", "The slab is bare and stoichiometric. A learned potential (PET-OMat) chose its cut and starting positions, from which r²SCAN relaxed it, with its middle held. A reconstruction may have been missed.", "The remaining notes are on the crystal's structure and ground state.", "Tm is calculated as trivalent, with its 4f electrons held in the core, so their moment and levels are left out. Its PAW file is pslibrary's, regenerated with an added f projector that was set by agreement with VASP.", "Tm's empty 4f level may really lie below the conduction band, and narrow the gap.", "r²SCAN can choose the wrong magnetic order, or give one to a crystal that really has none."], "caution": "Some of these results are doubtful; see the notes after them.", "values": {"surface_energy_J_per_m2": 0.94, "ionisation_energy_eV": 4.39, "electron_affinity_eV": 4.18, "work_function_eV": 4.25, "gap_at_face_eV": 0.0, "tensile_surface_stress_averaged_over_directions_N_per_m": 0.8, "outer_atoms_move_out_from_slab_middle_A": {"O": -0.54}, "moment_within_spheres_of_topmost_atoms_μB": {"Cu": 0.32}, "their_moment_within_spheres_in_the_crystal_μB": {"Cu": 0.5}}, "structure": {"cell": {"a": 3.826, "c": 11.885}, "sites": [["Ba", "2g", 0, 0, 0.3048], ["Tm", "1a", 0, 0, 0], ["Cu", "1d", 0.5, 0.5, 0.5], ["Cu", "2h", 0.5, 0.5, 0.1313], ["O", "2h", 0.5, 0.5, 0.3487], ["O", "4i", 0, 0.5, 0.1171]], "relaxed_in": "r²SCAN", "starting_structure": "a calculated one from the Open Quantum Materials Database", "slab": {"atoms": 144, "thickness_A": 16.5, "surface_cell": {"a": 7.65, "b": 16.96, "gamma": 77.0}}}, "ground_state": {"method": "r²SCAN", "program": "our DFT code", "energy_above_hull_meV_per_atom": 0, "magnetic_order_without_4f_moments": "antiferromagnetic"}, "notes_on_the_results": {"notes": ["The slab has next to no gap. That may be because its faces have states of their own, but also because its d or f electrons have filled other orbitals than in the crystal, so all its values are doubtful.", "A calculation of the band edges in HSE06 failed.", "The surface stress isn't converged with thickness: a thinner slab gives 0.6 N/m.", "The remaining notes are on the crystal's structure and ground state.", "Without a U, the gap in r²SCAN of a compound with moments on an open d shell can be several times too narrow."]}, "run_times": {"this_property": ["The learned potential PET-OMat, first guess at the structure, which DFT may not use (24 atoms): 11 s on 4 vCPUs (AMD EPYC).", "The learned potential PET-OMat, screening and relaxations of candidate slabs, 5 runs: from 83 s (at most 96 atoms, 1 face) to 7.9 min (at most 193 atoms, 4 faces) on 16 vCPUs (AMD EPYC), summing to 19 min.", "Our DFT code, r²SCAN relaxation in a fixed cell, 11 runs (spin-polarised, cell with vacuum): from 3.2 min (72 atoms, 15 k-points, 5 steps) to 22 min (120 atoms, 15 k-points, 9 steps) on 16 vCPUs, summing to 2.3 h.", "Our DFT code, r²SCAN relaxation in a fixed cell (144 atoms, 15 k-points, spin-polarised, cell with vacuum, 5 steps): 8.4 min on 32 vCPUs (Intel Xeon).", "Our DFT code, r²SCAN single point, 20 runs (spin-polarised): from 23 s (24 atoms, 108 k-points) to 48 min (144 atoms, 32 k-points, cell with vacuum) on 16 vCPUs, summing to 3.6 h.", "Our DFT code, r²SCAN single point, 2 runs (144 atoms, 32 k-points, spin-polarised, cell with vacuum): 10 to 16 min each on 32 vCPUs.", "Our DFT code, r²SCAN single point with band energies (144 atoms, 32 k-points, bands at 15 k-points, spin-polarised, cell with vacuum): 34 min on 16 vCPUs (Intel Xeon).", "Our DFT code, r²SCAN single point with band energies, 2 runs (24 atoms, bands at 1 k-point, spin-polarised): 16 s (18 k-points) and 31 s (64 k-points) on 4 vCPUs (AMD EPYC).", "Our DFT code, HSE06 single point (24 atoms, 18 k-points, spin-polarised): 2.6 min on 16 vCPUs (Intel Xeon).", "Our DFT code, HSE06 single point, with its SCF unconverged, 4 runs (spin-polarised, cell with vacuum): from 28 min (72 atoms, 9 k-points) to 68 min (96 atoms, 9 k-points) on 32 vCPUs (Intel Xeon), summing to 3.0 h.", "Our DFT code, HSE06 single point, out of memory, 3 runs (96 atoms, spin-polarised, cell with vacuum): from 61 s to 77 s (both of those: 6 k-points) on 16 vCPUs (Intel Xeon), summing to 3.5 min.", "Our DFT code, HSE06 single point, unfinished (72 atoms, 9 k-points, spin-polarised, cell with vacuum): 5.0 h on 32 vCPUs (Intel Xeon).", "Together these used 384 vCPU-hours.", "These runs were for 5 cuts of its faces together."]}}